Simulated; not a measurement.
{"formula": "Fe2TiSn", "space_group": "Fm-3m", "property": "surface energy and work function", "of": {"face": "(1 1 0)", "termination": "Fe2TiSn, with Fe2TiSn at 2.18 Å beneath it as cut"}, "method": {"name": "r²SCAN on a slab", "program": "dft", "known_error": "In our r²SCAN tests on four faces of Fe and Ni, work functions were 0.25 to 1.0 eV too low, and Fe's mean surface energy matched measurement; other magnets' are untested."}, "notes": ["Those differ slightly, which adds to the error of any difference between the runs, and can by itself fail a check.", "The slab was started in the crystal's magnetic order, and no other was tried at the face.", "The surface stress is rough: in our test on one face of a metal, it went from 0.8 to 1.9 N/m with the mesh and the thickness.", "The moments are sizes, for each element's outermost atoms, however deep those lie. Each is within a sphere whose radius is about 0.4 of its atom's shortest bond, so a change in that bond at the face changes the value by that alone.", "The cut breaks 15.1 Fe–Fe (3.08 Å), 15.1 Fe–Sn (2.66 Å), 15.1 Fe–Ti (2.66 Å) and 15.1 Ti–Sn (3.08 Å) bonds per nm², for the two new faces together.", "The slab is bare and stoichiometric. A learned potential (PET-OMat) chose its cut and starting positions, from which r²SCAN relaxed it. A reconstruction may have been missed, and no other thickness was tried.", "The values leave out spin–orbit coupling.", "The remaining notes are on the crystal's structure and ground state.", "r²SCAN puts the magnetic metals Cr, Fe and Co too low in energy beside many of their compounds, so one that has been made can seem unstable, most of all where that element is among its competing phases.", "r²SCAN can give a metal moments that are too large, or that the real one lacks, and can choose the wrong order."], "caution": "The crystal's structure or ground state is in some doubt; see the notes after the results.", "structure": {"cell": {"a": 6.133}, "sites": [["Fe", "8c", 0.25, 0.25, 0.25], ["Ti", "4a", 0, 0, 0], ["Sn", "4b", 0.5, 0.5, 0.5]], "relaxed_in": "r²SCAN", "starting_structure": "a measured one from the Crystallography Open Database", "slab": {"atoms": 24, "thickness_A": 13.1, "surface_cell": {"a": 4.36, "b": 6.07, "gamma": 90.0}}}, "values": {"surface_energy_J_per_m2": 1.62, "work_function_eV": 4.46, "tensile_surface_stress_averaged_over_directions_N_per_m": 1.5, "outer_atoms_move_out_from_slab_middle_A": {"Fe": 0.06, "Ti": -0.2, "Sn": 0.12}, "moment_within_spheres_of_topmost_atoms_μB": {"Fe": 2.78}, "their_moment_within_spheres_in_the_crystal_μB": {"Fe": 2.19}}, "ground_state": {"method": "r²SCAN", "program": "dft", "energy_above_hull_meV_per_atom": 69, "magnetic_order": "antiferromagnetic"}, "notes_on_the_results": {"notes": ["The remaining notes are on the crystal's structure and ground state.", "In its magnetic order, a distortion strains the crystal by up to 1.1%, which is averaged out in the structure that is given."]}, "run_times": {"this_property": ["The learned potential PET-OMat, first guess at the structure, which DFT may not use (8 atoms): 10 s on 4 vCPUs (AMD EPYC).", "The learned potential PET-OMat, screening and relaxations of candidate slabs, 4 runs (at most 96 atoms): from 39 s (1 face) to 1.9 min (8 faces) on 16 vCPUs, summing to 4.4 min.", "r²SCAN relaxation in a fixed cell (24 atoms, 54 k-points, spin-polarised, cell with vacuum, 5 steps): 49 s on 16 vCPUs (AMD EPYC).", "r²SCAN relaxation in a fixed cell (48 atoms, 27 k-points, spin-polarised, cell with vacuum, 5 steps): 8 s on one H100 GPU.", "r²SCAN single point, 2 runs (spin-polarised): 62 s (16 atoms, 988 k-points) and 70 s (24 atoms, 117 k-points, cell with vacuum) on 16 vCPUs (AMD EPYC).", "r²SCAN single point (8 atoms, 1,755 k-points, spin-polarised): 50 s on 4 vCPUs (AMD EPYC).", "r²SCAN single point (48 atoms, 52 k-points, spin-polarised, cell with vacuum): 8 s on one H100 GPU.", "r²SCAN relaxation in a fixed cell, 2 runs (45 k-points, spin-polarised, cell with vacuum, 6 steps): 3.4 min (32 atoms) and 3.7 min (24 atoms) on 16 vCPUs (Intel Xeon).", "r²SCAN single point, 5 runs (spin-polarised): from 34 s (8 atoms, 1,859 k-points) to 4.9 min (24 atoms, 104 k-points, cell with vacuum) on 16 vCPUs (Intel Xeon), summing to 13 min.", "r²SCAN relaxation in a fixed cell (16 atoms, 81 k-points, spin-polarised, cell with vacuum, 6 steps): 3.6 min on 16 vCPUs (Intel Xeon).", "r²SCAN single point (16 atoms, 169 k-points, spin-polarised, cell with vacuum): 11 min on 16 vCPUs (Intel Xeon).", "Together these used 11 vCPU-hours and 16 s of an H100.", "These runs were for 5 cuts of its faces together."]}}